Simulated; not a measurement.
{"formula": "Mg3Co3Si8", "space_group": "F-43m", "property": "optical response and colour of a metal", "method": {"name": "r²SCAN", "program": "dft", "known_error": "In our tests on 21 metals, its reflectance near 633 nm missed the measured one by 4 percentage points in the median, but by 19 to 28 in copper, TiN and AuAl₂, and in an earlier test by 38 in VN."}, "notes": ["The spectrum is that of independent particles, without local fields or spin–orbit coupling. The free electrons' damping isn't calculated, but taken as 0.1 eV. The transitions between bands are smeared by 0.1 eV, and their lifetimes, which would smooth peaks and dips, are left out.", "A reflectance is a flat surface's at normal incidence, and the colour is that of its mirror reflection in daylight. They and ε are means over polarisations. The film is free-standing and has that mean ε, and the sunlight is AM1.5G. The sphere is far smaller than the wavelength, and a value for a range is a mean over photon energy. The dip is the lowest clear local minimum from 390 to 750 nm, and its place is only rough.", "The lowest plasmon is taken as the first energy at which ε₁ rises through zero with an ε₂ under 2, or under 5 if that zero is sharp. The strongest peak of energy loss can lie far higher. Over 8 eV ε₁ often grazes zero, so the plasmon can be many eV wide, and another zero could have counted. Its energy hasn't been tested against measurement.", "The remaining notes are on the crystal's structure and ground state.", "r²SCAN puts the magnetic metals Cr, Fe and Co too low in energy beside many of their compounds, so one that has been made can seem unstable, most of all where that element is among its competing phases."], "values": {"unscreened_plasma_energy_of_free_electrons_eV": 2.14, "lowest_plasmon_eV": 18.8, "interband_onset_eV": null, "reflectance_percent": {"450 nm": 51, "550 nm": 49, "633 nm": 50, "650 nm": 51}, "permittivity_at_633_nm": {"ε1": 9.2, "ε2": 22}, "dip_in_reflectance": {"wavelength_nm": 580, "reflectance_percent": 47}, "interband_ε2": {"0.5 eV": 41, "0.75 eV": 10, "1 eV": 18, "1.25 eV": 27, "1.5 eV": 28, "2 eV": 20, "3 eV": 21, "5 eV": 12}, "colour_CIELAB": {"L*": 76, "a*": -1, "b*": -2, "C*": 2}, "sunlight_absorbed_by_an_opaque_piece_percent": 48, "daylight_through_a_10_nm_film_percent": 21, "absorption_of_a_small_sphere_in_water_um2_per_um3": {"400 to 700 nm": 9.2, "700 to 1350 nm": 3.6}, "mean_interband_ε2_from_800_to_2500_nm": 22}, "structure": {"cell": {"a": 11.716}, "sites": [["Mg", "4a", 0, 0, 0], ["Mg", "4c", 0.25, 0.25, 0.25], ["Mg", "16e", 0.6475, 0.6475, 0.6475], ["Co", "24f", 0.2536, 0, 0], ["Si", "16e", 0.4247, 0.4247, 0.4247], ["Si", "48h", 0.1766, 0.1766, 0.021]], "relaxed_in": "r²SCAN", "starting_structure": "a guess, made by putting other elements into another crystal's structure, and relaxing or resizing it with learned potentials"}, "ground_state": {"method": "r²SCAN", "program": "dft", "energy_above_hull_meV_per_atom": 96, "magnetic_order": "none"}, "notes_on_the_results": {"notes": ["The mean ε₁ first rises through zero at 0.72 eV, but with an ε₂ of 13 that is too damped to count as a plasmon. The lowest zero that is sharp, or has little loss, is the plasmon at 18.80 eV.", "Up to 8 eV, the mean ε₂ of the transitions between bands has local peaks of 28 at 1.4 eV and 24 at 2.5 eV. It is already over 1 at 0.3 eV, the lowest energy that is looked at, so no onset is given. A clear window, in which it stays under 1 just above the plasmon, is looked for only where the plasmon lies under 5 eV.", "Between 0.5 and 5 eV, a small sphere of it in water absorbs with its most prominent peak at 0.72 eV, where its cross-section for each volume is 5.4 μm² per μm³ and ε is 0.54 + 13i. By 5 eV that cross-section has risen further, to 40. The sphere's plasmon needs ε₁ near −3.5 and a small ε₂.", "The remaining notes are on the crystal's structure and ground state.", "The ground state's Fermi level lies about 0.5 eV below a gap of about 0.3 eV, with 2 holes between them for every 28 atoms."]}, "run_times": {"this_property": ["r²SCAN single point with independent-particle optics (28 atoms, 6×6×6 k-mesh, 267 bands, k·p interpolation between the k-points): 4.5 min on 4 vCPUs (Intel Xeon)."]}}